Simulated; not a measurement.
{"formula": "UAsSe4", "space_group": "P2/m", "property": "band gap", "method": {"name": "HSE06, without phonons or spin–orbit coupling", "program": "dft", "known_error": "We have no test on such magnets, and in our tests on four magnetic dioxides of actinides HSE06 missed the measured gap by 0.3 eV on average."}, "notes": ["Whether the gap is direct is judged in the zone of the magnetic cell, which is twice as large as the crystal's primitive cell and folds its bands.", "Spin–orbit coupling, which is left out, splits a partly filled f shell, and may change this gap markedly.", "The remaining notes are on the crystal's structure and ground state.", "A partly filled 5f shell has several states in r²SCAN, and a calculation can end in one that is up to 0.1 eV per atom above the lowest, with another gap and another ranking of the magnetic orders.", "The ground state's moments on uranium are the spins alone, without the orbital moments that spin–orbit coupling brings. The real moments on uranium, and their order, may be quite different, or they may vanish.", "r²SCAN puts the filled 5f levels of uranium too high and the empty ones too low, so the real gap may be much wider than r²SCAN's.", "r²SCAN+rVV10 can choose the wrong magnetic order, or give one to a crystal that really has none."], "values": {"band_gap_eV": 1.48, "gap_type": "indirect", "least_direct_gap_eV": 1.71, "band_gap_with_spin_orbit_eV": null}, "structure": {"cell": {"a": 6.076, "b": 3.993, "c": 6.81, "beta": 89.64}, "sites": [["U", "1a", 0, 0, 0], ["As", "1f", 0, 0.5, 0.5], ["Se", "2m", 0.2425, 0, 0.6641], ["Se", "2n", 0.2516, 0.5, 0.1713]], "relaxed_in": "r²SCAN+rVV10", "starting_structure": "a calculated one from the Alexandria database"}, "ground_state": {"method": "r²SCAN+rVV10", "program": "dft", "energy_above_hull_meV_per_atom": 104, "band_gap_eV": 0.88, "band_gap_with_spin_orbit_eV": 0.8, "magnetic_order": "antiferromagnetic"}, "notes_on_the_results": {"notes": ["HSE06 with spin–orbit coupling isn't set up here for magnets. The change that the coupling makes in r²SCAN+rVV10 would leave a gap of 1.39 eV, but what it does to this partly filled shell there needn't hold in HSE06."]}, "run_times": {"this_property": ["HSE06 single point with band energies, 2 runs (12 atoms, 3×3×3 k-mesh, bands at 9 k-points, spin-polarised): 4.8 to 15 min each on 16 vCPUs.", "PBEsol+U single point, 2 runs (12 atoms, 8 k-points, spin-polarised): 14 to 57 s each on 4 vCPUs (Intel Xeon).", "PBEsol+U search for the lowest filling of the orbitals (12 atoms, 8 k-points, spin-polarised, light settings): 14 min on 4 vCPUs (Intel Xeon).", "Together these used 6.2 vCPU-hours."]}}